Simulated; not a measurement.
{"fragment": "AlHCl", "formula": "AlHCl", "face": "Mo(110)", "about": "Part of a network of reactions for the thermal atomic layer deposition of Mo on itself. The slab was cut from the crystal at rev-vdW-DF2's lattice (a = 3.149 Å), and is 6.7 Å thick, with its lowest 50% of atoms held. In rev-vdW-DF2's tests of this slab with Cl, CO and an adatom, a finer k-mesh than the energies' moved an energy of adsorption by up to 0.03 eV (1.5%), a wider cell (where the site was the same) by 0.02 eV (0.8%), and more held layers by 0.02 eV (0.9%), where the percentages are of those energies' mean size. ", "method": "Plane-wave PAW DFT. rev-vdW-DF2 made the structures and vibrations, from starts that learned potentials proposed, and r²SCAN+rVV10, optB88-vdW and RPBE are single points on those structures. optB88-vdW is close kin to rev-vdW-DF2, so their agreement shows little, and RPBE has no dispersion, so it binds large fragments too weakly. A star marks what is adsorbed. Each fragment is alone in its cell on a clean face, where a film that grows is crowded and rough. Energies are electronic, with no zero-point energy unless they say so. The slab is Mo64, with its lowest 32 atoms held, in a cell of 1.12 nm² by 25 Å, with a dipole correction. Its k-mesh is 2×2 shifted for structures and 3×3 for energies, which are extrapolated from a Gaussian smearing of 0.2 eV. Each energy had a search for lower electronic states. rev-vdW-DF2's also tested for a magnet, and the other methods have spin only where it found one. Free molecules and solids were relaxed in rev-vdW-DF2 too, in cells and meshes of their own, and each method has one cutoff for them and the slab. Atoms count as bonded within 1.22 times the sum of their covalent radii plus 0.1 Å, and hollows of different stacking aren't told apart. Wavenumbers are with the slab held still, so by the reduced mass the stretch of a bond to one of its atoms is too low, by up to about half where that atom is much the lighter.", "search": "The learned potential PET-MAD relaxed 40 starts, which were made by docking it at random sites. It then tried 16 changes to the lowest. Another learned potential relaxed 96 more starts. DFT relaxed 5 of the proposed structures.", "known_errors": ["Against 9 binding energies of H, O and small molecules on Ru, Rh and Ir, derived from measurements, the mean absolute error was 0.33 eV (29% of the mean size) in rev-vdW-DF2, 0.49 (43%) in r²SCAN+rVV10, 0.33 (29%) in optB88-vdW and 0.29 (25%) in RPBE. In rev-vdW-DF2, all of them were too strong. RPBE's error is mostly that of NH₃ and two alkanes, which it binds too weakly or not at all. In rev-vdW-DF2, 7 differences between them of over 0.2 eV (0.61 on average) were 25% off, and 100% had the right sign. So rev-vdW-DF2 missed our pass mark (0.2 eV and 25%, with differences under 50% off and 85% right in sign). Trends between faces are barely tested. No measured case had a halogen, a precursor or a large ligand, or was on Mo or a compound.", "In all 26 whole reactions that were checked against tabulated enthalpies (of metal halides, carbonyls and RuO₄), all four methods put the way from the gaseous precursor to the film too far uphill, by a mean 1.6 to 1.9 eV a molecule (47% to 57% of the mean size). Their spread doesn't show this error, and how it's shared among the steps is unknown.", "A random 75 early fragments were searched again, about three times as hard and from another seed. In rev-vdW-DF2 that found a state over 0.1 eV lower (3% of a mean formation energy) in 6 of them, by at most 0.8 eV. The larger ones among them had had about 50 to 65 starts on PET-MAD, where later ones have 112."], "first_starts_that_became_something_else_on_PET-MAD": {"Al* + Cl* + H*": 23, "AlH* + Cl*": 9, "AlCl* + H*": 4}, "formation_energy_eV": {"reaction": "Al(solid) + HCl(g) → AlHCl*", "rev-vdW-DF2": -2.82, "r²SCAN+rVV10": -3.02, "optB88-vdW": -2.95, "RPBE": -2.45, "range": "0.57 eV, 20% of their mean size (0.20 eV without RPBE)", "signs": "agree"}, "in_rev-vdW-DF2": {"bonded": "Al to 4 Mo; H to 1 Mo", "bonds_to_the_slab_Å": {"Al1–Mo(s)": [2.58, 2.66, 3.03, 3.05], "H3–Mo(s)": [1.82]}, "own_bonds_Å": {"Al1–Cl2": 2.11, "Al1–H3": 1.8}, "bader_charge_e": -0.03, "bader_charges_e": {"Al1": 1.37, "Cl2": -0.81, "H3": -0.59}, "work_function_eV": {"clean": 4.84, "with_it": 5.32}, "d_band_centre_of_the_bonded_atoms_when_clean_eV": -0.21, "largest_move_of_a_slab_atom_Å": 0.07, "wavenumbers_cm-1": "26 57 75 174 193 196 544 1034 1494", "poses_and_their_eV_above_it_on_the_structures_mesh": [["Al to 4 Mo; H to 1 Mo", 0.0], ["Al to 3 Mo; H to 1 Mo", 0.16], ["Al to 3 Mo; Cl to 1 Mo; H to 1 Mo", 0.33]], "structure_Å": "Al1 0.00 0.00 2.09; Cl2 -0.12 -0.22 4.19; H3 1.10 1.41 1.86; Mo(s) -0.94 -1.35 0.01; Mo(s) -1.85 1.23 0.03; Mo(s) 1.79 -1.35 0.02; Mo(s) 0.92 1.29 0.05"}, "doubts": ["Some of these results are doubtful; see the notes after them."], "notes_on_the_results": {"doubts": ["In DFT 1 of its 5 starts didn't stay whole, and the lowest of those became AlCl* + H*, so this minimum may be a high and short-lived one, whose energy is no guide to how strongly the face binds it."]}, "run_times": ["a search for a fragment's poses with the learned potential PET-MAD (67 atoms): 114 s on 16 vCPUs (Intel Xeon).", "relaxations with a learned potential, and not DFT (67 atoms): 5 s on one shared H100.", "rev-vdW-DF2 relaxation of a slab, 6 runs (64 to 67 atoms): 29 to 602 s each on 16 vCPUs (AMD EPYC, Intel Xeon).", "rev-vdW-DF2 single point on a slab, with a search for lower electronic states, 3 runs (64 to 67 atoms): 20 to 311 s each on 16 vCPUs (AMD EPYC).", "r²SCAN+rVV10 single point on a slab, with a search for lower electronic states, 2 runs (64 to 67 atoms): 155 to 166 s each on 16 vCPUs (AMD EPYC).", "optB88-vdW single point on a slab, with a search for lower electronic states, 2 runs (64 to 67 atoms): 41 to 157 s each on 16 vCPUs (AMD EPYC, Intel Xeon).", "RPBE single point on a slab, with a search for lower electronic states, 2 runs (64 to 67 atoms): 45 to 87 s each on 16 vCPUs (AMD EPYC, Intel Xeon).", "rev-vdW-DF2 force constants of an adsorbate by finite differences in the DFT code (67 atoms): 364 s on 16 vCPUs (Intel Xeon)."]}